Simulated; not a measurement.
{"formula": "InCr2Se4", "space_group": "Fd-3m", "property": "magnetic moments under pressure", "method": {"name": "r²SCAN, from cells of slightly less and more volume with the shape and atoms relaxed, at 0 K", "program": "dft", "known_error": "In our tests of r²SCAN on three strongly magnetic metals, the net moment's fall with pressure was within 12% of the measured one in two of them, but three times too small in YFe₂, and in 29 crystals whose d ln m/d ln V was 1 or more, another meta-GGA found no magnetic order in half, and typically differed by a factor of two in the rest."}, "notes": ["The remaining notes are on the crystal's structure and ground state.", "Without a U, r²SCAN can turn an insulating sulfide or selenide with moments into a metal, as r²SCAN did GaV₄S₈ in our tests, though most such metals had no gap in HSE06 either.", "r²SCAN can give a metal moments that are too large, or that the real one lacks, and can choose the wrong order."], "values": {"log_moment_slope_with_log_volume": 0.34, "hydrostatic_bulk_modulus_GPa": 68.4}, "structure": {"origin_choice": 2, "cell": {"a": 10.925}, "sites": [["In", "8a", 0.125, 0.125, 0.125], ["Cr", "16d", 0.5, 0.5, 0.5], ["Se", "32e", 0.2641, 0.2641, 0.2641]], "relaxed_in": "r²SCAN", "starting_structure": "a calculated one from the Open Quantum Materials Database"}, "ground_state": {"method": "r²SCAN", "program": "dft", "energy_above_hull_meV_per_atom": 12, "magnetic_order": "ferromagnetic"}, "notes_on_the_results": {"notes": ["With 2% less and more volume (steps of 0.02 in ln V), and the shape and atoms relaxed, in the same magnetic order, the pressure changes by +1.44 and −1.30 GPa, which is a bulk modulus of 68.4 GPa.", "The integral of the spin density's size, which is 1.13 μB per atom, changes by −0.71% when squeezed and by +0.65% when stretched, so d ln m/d ln V is 0.34. The net moment changes by +0.002 and −0.015 μB per formula unit."]}, "run_times": {"this_property": ["r²SCAN relaxation in a fixed cell, 3 runs (14 atoms, 7×7×7 k-mesh, spin-polarised, 2 steps): 18 to 24 s each on 16 vCPUs (Intel Xeon), summing to 64 s."]}}